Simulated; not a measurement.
{"material": "amorphous Al₁O₁.₂₉N₀.₁₄ on GaAs", "family": "amorphous insulators on silicon, germanium and other cubic channels", "design": {"channel": "GaAs", "host": "Al", "guest": null, "share": 0.2, "nitrogen": 0.1}, "what": "one periodic stack of amorphous Al₁O₁.₂₉N₀.₁₄ and GaAs(001), with two interfaces", "formula": "Al66Ga48As40N10O96", "method": "A stack is periodic, with two abrupt interfaces on GaAs(001), and has no native oxide, interlayer, hydrogen or fixed charge. Both of the channel's faces end in Ga. The insulator has just enough extra anions to take the electrons of the faces' cut bonds. The insulator was melted and quenched between the faces by the learned potential PET-MAD, with every mass set to 25 u, under restraints that keep the channel whole, its back bonds free of anions, the anions apart and the film unpolarised. Then r²SCAN relaxed it for up to about eight steps at one k-point, with the channel's inner planes held, and lined up the two sides by the potentials at their atoms. The insulator's edges are medians over 6 cells of the glass alone, which PET-MAD quenched and r²SCAN relaxed. They are from PBE0 with 1/ε∞ of exact exchange, in one snapshot of PET-MAD's zero-point and 300 K vibrations. The channel's edges are HSE06's at r²SCAN's lattice, with the valence edge raised as spin–orbit coupling raises r²SCAN's. The code is our DFT code, but for the channel's lattice and spin–orbit shift and the glass's ε∞, which are VASP's.", "check_against_measurements": {"summary": "This method failed its check, against internal photoemission from one group on 12 channels and photoemission from seven groups on silicon. Between channels, a change in the insulator's conduction edge over the channel's valence edge was 0.68 eV off (root mean square), where 0.5 was allowed and predicting no change gives 0.70. A change of insulator was 0.69 eV off for electrons, against 0.64, and 0.87 for holes, against 0.92. Without silica, both were about twice as far off as predicting no change. Against internal photoemission, the conduction edges of insulators other than silica lay 0.5 eV too low on silicon, on average, and 0.5 eV too high on germanium. Barriers for holes were 0.7 eV too high on average, and Al₂O₃'s and HfO₂'s on silicon 0.9 to 2.3 eV too high. Nine of the alloy channels weren't compared, SiGe among them. The channel's gap, which the barrier for electrons subtracts, is unchecked, as are the density, the permittivity and the bonds.", "properties": {}}, "caveats": ["The potential feels no long-range field, and it sets where the ions near the interface end up, and so the interface's dipole. Melting eight pairs again in r²SCAN moved their mean barriers by up to 0.7 eV, and the standard errors leave that out.", "A stack has a gap if r²SCAN gives it over 0.3 eV at its one k-point. The others are averaged in, and the mean is unsound if they are the majority.", "By our own rule, a cell is partly crystallised if its cations' strongest Bragg peak is over half a perfect crystal's. Glassy ones have 0.15 to 0.4 of it, and some lie between.", "The hybrid's gaps of these glasses can miss those of real films by about 2 eV either way. Silica's is 9.9 eV against a measured 8.9 (Afanas'ev and Stesmans, 2000)."], "against_photoemission": "This very pair wasn't compared. In the check's Al₂O₃ on GaAs, the insulator's conduction edge over the channel's valence edge is 0.12 eV below one group's measured value, and the barrier for holes is 1.19 eV above what follows from that group's gap of the insulator. Nitrogen moves the valence edge, and this design may miss by another amount.", "this_stack": {"electron_barrier_ev": 1.963, "hole_barrier_ev": 3.287, "r2scan_gap_at_one_k_point_ev": 1.707}, "mean_of_all_stacks": {"electron_barrier_ev": 2.132, "hole_barrier_ev": 3.115, "percent_with_a_gap": 90.0}, "partly_crystallised": false, "strongest_bragg_peak_of_the_cations": 0.165, "mean_atom_of_the_channel_faces": {"bonds_to_insulator_anions": 2.062, "bonds_to_insulator_cations": 0.25, "bonds_along_the_face": 0.0, "share_with_under_four_bonds": 0.0}, "largest_force_left_ev_angstrom": 0.086, "quench_ps": 13.8, "structure_from_learned_potential": {"lattice_angstrom": [[11.336, 0.0, 0.0], [0.0, 11.336, 0.0], [0.0, 0.0, 32.257]], "sites_fractional": [["Ga", 0.0216, 0.047, 0.4433], ["Ga", 0.2485, 0.232, 0.4334], ["Ga", 0.027, 0.5368, 0.4455], ["Ga", 0.2314, 0.7427, 0.4385], ["Ga", 0.5374, 0.0147, 0.4533], ["Ga", 0.7214, 0.2465, 0.4208], ["Ga", 0.5278, 0.5071, 0.4417], ["Ga", 0.7543, 0.7317, 0.4461], ["As", 0.1322, 0.3868, 0.3992], ["As", 0.3874, 0.1092, 0.3971], ["As", 0.1198, 0.8878, 0.3985], ["As", 0.3813, 0.628, 0.4001], ["As", 0.6059, 0.3853, 0.3854], ["As", 0.8838, 0.1342, 0.3932], ["As", 0.6322, 0.8731, 0.4036], ["As", 0.8846, 0.6284, 0.3966], ["Ga", 0.0087, 0.2614, 0.3516], ["Ga", 0.2526, 0.9995, 0.3523], ["Ga", 0.0023, 0.7568, 0.3522], ["Ga", 0.2565, 0.5037, 0.3531], ["Ga", 0.4876, 0.2402, 0.3489], ["Ga", 0.7534, 0.9971, 0.354], ["Ga", 0.5043, 0.7551, 0.3547], ["Ga", 0.7566, 0.5063, 0.3505], ["As", 0.125, 0.125, 0.3075], ["As", 0.375, 0.375, 0.3075], ["As", 0.125, 0.625, 0.3075], ["As", 0.375, 0.875, 0.3075], ["As", 0.625, 0.125, 0.3075], ["As", 0.875, 0.375, 0.3075], ["As", 0.625, 0.625, 0.3075], ["As", 0.875, 0.875, 0.3075], ["Ga", 0.0, 0.0, 0.2636], ["Ga", 0.25, 0.25, 0.2636], ["Ga", 0.0, 0.5, 0.2636], ["Ga", 0.25, 0.75, 0.2636], ["Ga", 0.5, 0.0, 0.2636], ["Ga", 0.75, 0.25, 0.2636], ["Ga", 0.5, 0.5, 0.2636], ["Ga", 0.75, 0.75, 0.2636], ["As", 0.125, 0.375, 0.2197], ["As", 0.375, 0.125, 0.2197], ["As", 0.125, 0.875, 0.2197], ["As", 0.375, 0.625, 0.2197], ["As", 0.625, 0.375, 0.2197], ["As", 0.875, 0.125, 0.2197], ["As", 0.625, 0.875, 0.2197], ["As", 0.875, 0.625, 0.2197], ["Ga", 0.0, 0.25, 0.1757], ["Ga", 0.25, 0.0, 0.1757], ["Ga", 0.0, 0.75, 0.1757], ["Ga", 0.25, 0.5, 0.1757], ["Ga", 0.5, 0.25, 0.1757], ["Ga", 0.75, 0.0, 0.1757], ["Ga", 0.5, 0.75, 0.1757], ["Ga", 0.75, 0.5, 0.1757], ["As", 0.125, 0.125, 0.1318], ["As", 0.375, 0.375, 0.1318], ["As", 0.125, 0.625, 0.1318], ["As", 0.375, 0.875, 0.1318], ["As", 0.625, 0.125, 0.1318], ["As", 0.875, 0.375, 0.1318], ["As", 0.625, 0.625, 0.1318], ["As", 0.875, 0.875, 0.1318], ["Ga", 0.0053, 0.9999, 0.0883], ["Ga", 0.2463, 0.2534, 0.0869], ["Ga", 0.0023, 0.4987, 0.086], ["Ga", 0.2406, 0.7588, 0.0872], ["Ga", 0.4989, 0.001, 0.0918], ["Ga", 0.752, 0.2534, 0.0869], ["Ga", 0.4981, 0.5039, 0.0882], ["Ga", 0.7539, 0.7448, 0.0864], ["As", 0.1244, 0.3773, 0.0364], ["As", 0.3789, 0.126, 0.0488], ["As", 0.1297, 0.8909, 0.0394], ["As", 0.3705, 0.6331, 0.045], ["As", 0.6306, 0.3921, 0.0433], ["As", 0.8874, 0.1289, 0.0453], ["As", 0.6243, 0.8825, 0.0498], ["As", 0.8844, 0.6201, 0.0382], ["Ga", 0.9811, 0.2628, 0.9919], ["Ga", 0.2815, 0.0135, 0.9948], ["Ga", 0.9718, 0.7932, 0.9993], ["Ga", 0.237, 0.5332, 0.9987], ["Ga", 0.5243, 0.2341, 0.0113], ["Ga", 0.7491, 0.0052, 0.006], ["Ga", 0.489, 0.7729, 0.0067], ["Ga", 0.7707, 0.4806, 0.9916], ["Al", 0.3394, 0.8777, 0.8638], ["Al", 0.3465, 0.9199, 0.5187], ["O", 0.9639, 0.429, 0.5712], ["O", 0.7248, 0.3936, 0.611], ["Al", 0.3701, 0.0963, 0.6655], ["O", 0.046, 0.1948, 0.7879], ["Al", 0.8708, 0.9281, 0.9275], ["O", 0.1029, 0.9268, 0.7092], ["O", 0.8635, 0.03, 0.7393], ["O", 0.316, 0.104, 0.7197], ["O", 0.477, 0.6543, 0.807], ["Al", 0.4552, 0.2743, 0.8299], ["Al", 0.974, 0.3557, 0.5235], ["Al", 0.9282, 0.294, 0.8101], ["O", 0.373, 0.2484, 0.6476], ["O", 0.4565, 0.419, 0.8082], ["O", 0.1264, 0.158, 0.4642], ["O", 0.3242, 0.2468, 0.4838], ["Al", 0.1678, 0.4886, 0.5527], ["O", 0.2448, 0.1198, 0.9556], ["O", 0.831, 0.3281, 0.9724], ["O", 0.0324, 0.227, 0.9381], ["O", 0.2488, 0.3669, 0.9202], ["O", 0.4154, 0.595, 0.7276], ["Al", 0.8274, 0.4855, 0.5811], ["N", 0.9325, 0.951, 0.5692], ["N", 0.572, 0.7802, 0.7198], ["O", 0.3524, 0.8709, 0.723], ["Al", 0.5712, 0.5251, 0.8263], ["N", 0.5619, 0.7487, 0.9552], ["O", 0.1047, 0.634, 0.564], ["Al", 0.1704, 0.1427, 0.8166], ["O", 0.2271, 0.3468, 0.7514], ["Al", 0.09, 0.9044, 0.9033], ["O", 0.8318, 0.7654, 0.4935], ["O", 0.7264, 0.9686, 0.8123], ["Al", 0.1107, 0.5195, 0.81], ["O", 0.4727, 0.4486, 0.4936], ["Al", 0.5013, 0.9292, 0.7249], ["O", 0.5042, 0.0202, 0.7687], ["Al", 0.5851, 0.0611, 0.546], ["O", 0.2954, 0.8, 0.4868], ["O", 0.9243, 0.4697, 0.486], ["Al", 0.0124, 0.6563, 0.6073], ["Al", 0.1049, 0.4068, 0.6609], ["O", 0.4319, 0.3404, 0.7297], ["Al", 0.2325, 0.97, 0.7348], ["O", 0.7384, 0.0728, 0.5324], ["O", 0.4429, 0.5127, 0.9431], ["Al", 0.369, 0.0317, 0.799], ["O", 0.8228, 0.6582, 0.6804], ["Al", 0.7639, 0.701, 0.6318], ["O", 0.3144, 0.2517, 0.5582], ["O", 0.6462, 0.5506, 0.7764], ["O", 0.261, 0.4492, 0.6771], ["O", 0.0612, 0.1383, 0.5483], ["O", 0.8683, 0.2413, 0.5207], ["Al", 0.3545, 0.4639, 0.7598], ["O", 0.0831, 0.8356, 0.5241], ["O", 0.1798, 0.5878, 0.9514], ["Al", 0.2165, 0.5206, 0.9046], ["Al", 0.269, 0.2958, 0.607], ["Al", 0.9062, 0.9219, 0.6242], ["Al", 0.6276, 0.3674, 0.5662], ["O", 0.4913, 0.4449, 0.5725], ["O", 0.7762, 0.8246, 0.9072], ["O", 0.2665, 0.7806, 0.8272], ["O", 0.0317, 0.6982, 0.7208], ["O", 0.9792, 0.8619, 0.791], ["Al", 0.4299, 0.2942, 0.5197], ["Al", 0.5242, 0.1729, 0.9166], ["O", 0.7464, 0.5775, 0.9448], ["O", 0.3873, 0.8936, 0.9806], ["O", 0.4668, 0.2629, 0.9588], ["O", 0.7269, 0.4689, 0.5392], ["Al", 0.1081, 0.1295, 0.6536], ["O", 0.6512, 0.1356, 0.4563], ["O", 0.0097, 0.7979, 0.636], ["Al", 0.0759, 0.3064, 0.7459], ["Al", 0.5402, 0.655, 0.7562], ["Al", 0.0977, 0.9825, 0.5465], ["O", 0.4994, 0.6642, 0.5655], ["O", 0.5159, 0.4462, 0.654], ["O", 0.6702, 0.2268, 0.908], ["Al", 0.4819, 0.8846, 0.9355], ["Al", 0.7661, 0.462, 0.7556], ["O", 0.1057, 0.5369, 0.8663], ["O", 0.0103, 0.8548, 0.9474], ["Al", 0.3954, 0.74, 0.6904], ["O", 0.3029, 0.8199, 0.5624], ["N", 0.2096, 0.9857, 0.7928], ["Al", 0.4739, 0.6423, 0.9124], ["O", 0.2865, 0.5762, 0.5296], ["O", 0.9451, 0.0008, 0.4912], ["O", 0.8835, 0.5653, 0.7516], ["O", 0.0179, 0.4052, 0.7063], ["Al", 0.0985, 0.7848, 0.6831], ["O", 0.6737, 0.4238, 0.8566], ["O", 0.8191, 0.0588, 0.9528], ["O", 0.5596, 0.0044, 0.5944], ["O", 0.4176, 0.7902, 0.8977], ["Al", 0.3352, 0.6424, 0.8272], ["O", 0.6457, 0.6022, 0.6314], ["Al", 0.722, 0.7439, 0.9483], ["Al", 0.731, 0.5457, 0.8883], ["Al", 0.5925, 0.0305, 0.8165], ["O", 0.0771, 0.1704, 0.7079], ["O", 0.3721, 0.6239, 0.6267], ["Al", 0.6707, 0.4588, 0.6585], ["N", 0.5775, 0.2379, 0.5374], ["O", 0.2318, 0.4489, 0.6007], ["O", 0.4423, 0.277, 0.8843], ["O", 0.2376, 0.029, 0.5273], ["O", 0.2283, 0.9484, 0.8898], ["N", 0.062, 0.5614, 0.6495], ["Al", 0.7194, 0.2721, 0.854], ["Al", 0.4371, 0.5511, 0.5336], ["O", 0.4673, 0.8147, 0.6415], ["O", 0.7961, 0.3388, 0.7869], ["O", 0.2378, 0.0536, 0.6424], ["N", 0.7437, 0.86, 0.6474], ["Al", 0.4034, 0.7565, 0.5954], ["O", 0.6504, 0.1451, 0.9912], ["Al", 0.9267, 0.86, 0.5179], ["O", 0.5905, 0.6094, 0.8763], ["O", 0.9736, 0.0078, 0.8936], ["Al", 0.7122, 0.2087, 0.5029], ["O", 0.5174, 0.0243, 0.9205], ["O", 0.5076, 0.0172, 0.678], ["O", 0.7356, 0.432, 0.7038], ["O", 0.1349, 0.1788, 0.8696], ["Al", 0.1187, 0.8417, 0.8157], ["Al", 0.5851, 0.926, 0.6381], ["O", 0.5929, 0.1874, 0.8297], ["Al", 0.4008, 0.3768, 0.6781], ["Al", 0.7658, 0.4783, 0.4862], ["Al", 0.197, 0.1931, 0.5185], ["O", 0.031, 0.4036, 0.792], ["N", 0.3347, 0.189, 0.8049], ["Al", 0.2324, 0.5778, 0.6456], ["N", 0.4889, 0.9867, 0.5071], ["O", 0.8064, 0.7951, 0.7519], ["O", 0.0373, 0.6571, 0.8059], ["O", 0.0593, 0.7943, 0.8669], ["O", 0.7265, 0.3385, 0.4695], ["O", 0.8118, 0.8402, 0.9855], ["Al", 0.4067, 0.3736, 0.9269], ["O", 0.8604, 0.5974, 0.8689], ["N", 0.8757, 0.2414, 0.8593], ["Al", 0.9949, 0.6544, 0.8606], ["O", 0.1297, 0.3609, 0.521], ["O", 0.973, 0.0408, 0.6538], ["O", 0.6715, 0.5843, 0.462], ["Al", 0.9549, 0.5662, 0.7006], ["O", 0.2561, 0.5459, 0.7937], ["Al", 0.1951, 0.7195, 0.5244], ["Al", 0.8389, 0.9314, 0.7789], ["Al", 0.9848, 0.0421, 0.7104], ["Al", 0.7505, 0.1996, 0.9529], ["Al", 0.8988, 0.0912, 0.5373], ["Al", 0.9811, 0.1625, 0.8883], ["Al", 0.9389, 0.7121, 0.7654], ["Al", 0.5064, 0.5564, 0.6119], ["O", 0.8588, 0.6358, 0.5949], ["Al", 0.7353, 0.7791, 0.7043], ["O", 0.1282, 0.6449, 0.4703], ["O", 0.1286, 0.2717, 0.6332], ["O", 0.3407, 0.5808, 0.8775], ["O", 0.4489, 0.9709, 0.8402], ["Al", 0.185, 0.2195, 0.9218], ["O", 0.24, 0.7211, 0.6742], ["Al", 0.3316, 0.2337, 0.7498]]}, "structure_after_r2scan": {"lattice_angstrom": [[11.336, 0.0, 0.0], [0.0, 11.336, 0.0], [0.0, 0.0, 32.257]], "sites_fractional": [["Ga", 0.014, 0.0342, 0.443], ["Ga", 0.2407, 0.2233, 0.4337], ["Ga", 0.0178, 0.5249, 0.4448], ["Ga", 0.2251, 0.7304, 0.4377], ["Ga", 0.5274, 0.0053, 0.4525], ["Ga", 0.7153, 0.2377, 0.4207], ["Ga", 0.5208, 0.4963, 0.4408], ["Ga", 0.7466, 0.7193, 0.4449], ["As", 0.1282, 0.3799, 0.3994], ["As", 0.3832, 0.1053, 0.3969], ["As", 0.1174, 0.8805, 0.3985], ["As", 0.3781, 0.622, 0.3996], ["As", 0.6046, 0.3789, 0.3846], ["As", 0.8796, 0.1287, 0.3934], ["As", 0.6279, 0.8655, 0.4034], ["As", 0.881, 0.6224, 0.3957], ["Ga", 0.0048, 0.2569, 0.3518], ["Ga", 0.249, 0.9955, 0.3522], ["Ga", 0.9996, 0.7531, 0.3521], ["Ga", 0.253, 0.4994, 0.3532], ["Ga", 0.4841, 0.2364, 0.3487], ["Ga", 0.749, 0.9925, 0.3542], ["Ga", 0.5013, 0.7512, 0.3545], ["Ga", 0.7536, 0.5026, 0.3504], ["As", 0.125, 0.125, 0.3075], ["As", 0.375, 0.375, 0.3075], ["As", 0.125, 0.625, 0.3075], ["As", 0.375, 0.875, 0.3075], ["As", 0.625, 0.125, 0.3075], ["As", 0.875, 0.375, 0.3075], ["As", 0.625, 0.625, 0.3075], ["As", 0.875, 0.875, 0.3075], ["Ga", 0.0, 0.0, 0.2636], ["Ga", 0.25, 0.25, 0.2636], ["Ga", 0.0, 0.5, 0.2636], ["Ga", 0.25, 0.75, 0.2636], ["Ga", 0.5, 0.0, 0.2636], ["Ga", 0.75, 0.25, 0.2636], ["Ga", 0.5, 0.5, 0.2636], ["Ga", 0.75, 0.75, 0.2636], ["As", 0.125, 0.375, 0.2197], ["As", 0.375, 0.125, 0.2197], ["As", 0.125, 0.875, 0.2197], ["As", 0.375, 0.625, 0.2197], ["As", 0.625, 0.375, 0.2197], ["As", 0.875, 0.125, 0.2197], ["As", 0.625, 0.875, 0.2197], ["As", 0.875, 0.625, 0.2197], ["Ga", 0.0, 0.25, 0.1757], ["Ga", 0.25, 0.0, 0.1757], ["Ga", 0.0, 0.75, 0.1757], ["Ga", 0.25, 0.5, 0.1757], ["Ga", 0.5, 0.25, 0.1757], ["Ga", 0.75, 0.0, 0.1757], ["Ga", 0.5, 0.75, 0.1757], ["Ga", 0.75, 0.5, 0.1757], ["As", 0.125, 0.125, 0.1318], ["As", 0.375, 0.375, 0.1318], ["As", 0.125, 0.625, 0.1318], ["As", 0.375, 0.875, 0.1318], ["As", 0.625, 0.125, 0.1318], ["As", 0.875, 0.375, 0.1318], ["As", 0.625, 0.625, 0.1318], ["As", 0.875, 0.875, 0.1318], ["Ga", 0.0055, 0.9995, 0.0879], ["Ga", 0.2434, 0.2547, 0.0859], ["Ga", 0.0072, 0.495, 0.0843], ["Ga", 0.24, 0.7576, 0.087], ["Ga", 0.498, 0.0009, 0.0915], ["Ga", 0.7519, 0.2523, 0.0873], ["Ga", 0.4979, 0.5032, 0.0882], ["Ga", 0.754, 0.743, 0.0866], ["As", 0.1311, 0.3769, 0.0328], ["As", 0.3728, 0.1208, 0.0485], ["As", 0.125, 0.8856, 0.0387], ["As", 0.3681, 0.6292, 0.0453], ["As", 0.6276, 0.3866, 0.0434], ["As", 0.8833, 0.126, 0.0451], ["As", 0.6218, 0.8783, 0.0495], ["As", 0.8792, 0.614, 0.038], ["Ga", 0.9778, 0.2575, 0.9919], ["Ga", 0.2754, 0.0058, 0.9946], ["Ga", 0.9654, 0.7831, 0.9994], ["Ga", 0.2633, 0.5281, 0.9905], ["Ga", 0.5193, 0.2287, 0.0119], ["Ga", 0.7439, 0.0024, 0.0061], ["Ga", 0.4845, 0.7683, 0.0076], ["Ga", 0.7661, 0.472, 0.9914], ["Al", 0.3256, 0.8591, 0.8631], ["Al", 0.3374, 0.9035, 0.5185], ["O", 0.9493, 0.4096, 0.57], ["O", 0.7114, 0.375, 0.6104], ["Al", 0.3554, 0.0765, 0.6652], ["O", 0.0321, 0.1739, 0.7875], ["Al", 0.8595, 0.9147, 0.9292], ["O", 0.0899, 0.9068, 0.7086], ["O", 0.8492, 0.0088, 0.7382], ["O", 0.3018, 0.0849, 0.7195], ["O", 0.4627, 0.6345, 0.8073], ["Al", 0.4411, 0.2556, 0.8305], ["Al", 0.9628, 0.3391, 0.522], ["Al", 0.9141, 0.2733, 0.8096], ["O", 0.358, 0.2284, 0.6473], ["O", 0.4418, 0.3996, 0.8081], ["O", 0.1196, 0.1449, 0.4634], ["O", 0.3153, 0.2325, 0.4842], ["Al", 0.1564, 0.4718, 0.5519], ["O", 0.2435, 0.108, 0.9533], ["O", 0.8266, 0.3213, 0.9716], ["O", 0.0228, 0.2104, 0.9381], ["O", 0.2325, 0.3532, 0.9189], ["O", 0.4004, 0.5761, 0.7279], ["Al", 0.8144, 0.4669, 0.5807], ["N", 0.9224, 0.9327, 0.5679], ["N", 0.5576, 0.7602, 0.7196], ["O", 0.3384, 0.8517, 0.7226], ["Al", 0.5561, 0.5054, 0.8265], ["N", 0.5509, 0.7355, 0.9549], ["O", 0.0922, 0.6165, 0.5634], ["Al", 0.1567, 0.1229, 0.8164], ["O", 0.2129, 0.3266, 0.7509], ["Al", 0.0757, 0.8877, 0.9023], ["O", 0.8238, 0.7471, 0.4929], ["O", 0.7139, 0.95, 0.8115], ["Al", 0.0946, 0.4995, 0.8097], ["O", 0.4638, 0.4365, 0.4917], ["Al", 0.4876, 0.9096, 0.7247], ["O", 0.4918, 0.0014, 0.7685], ["Al", 0.5745, 0.044, 0.5455], ["O", 0.2879, 0.7834, 0.4865], ["O", 0.9139, 0.4547, 0.4846], ["Al", 0.9988, 0.637, 0.6066], ["Al", 0.0896, 0.3867, 0.6606], ["O", 0.4174, 0.3219, 0.7294], ["Al", 0.2186, 0.9507, 0.7345], ["O", 0.7274, 0.056, 0.5316], ["O", 0.4057, 0.5037, 0.949], ["Al", 0.3566, 0.0127, 0.7987], ["O", 0.8069, 0.6371, 0.6795], ["Al", 0.7479, 0.6808, 0.6311], ["O", 0.3017, 0.2316, 0.5585], ["O", 0.6311, 0.5302, 0.7763], ["O", 0.2459, 0.4286, 0.6763], ["O", 0.0502, 0.1199, 0.5473], ["O", 0.8594, 0.2227, 0.5181], ["Al", 0.3403, 0.4445, 0.76], ["O", 0.0743, 0.8196, 0.523], ["O", 0.1668, 0.5794, 0.9502], ["Al", 0.1978, 0.507, 0.9042], ["Al", 0.2539, 0.2768, 0.6067], ["Al", 0.8938, 0.9026, 0.6229], ["Al", 0.6156, 0.3507, 0.5653], ["O", 0.4768, 0.4253, 0.5705], ["O", 0.7655, 0.813, 0.9067], ["O", 0.2531, 0.7606, 0.8267], ["O", 0.0168, 0.6786, 0.7199], ["O", 0.9675, 0.8428, 0.7904], ["Al", 0.4186, 0.2767, 0.5211], ["Al", 0.5145, 0.1632, 0.9181], ["O", 0.7359, 0.566, 0.9441], ["O", 0.3817, 0.8857, 0.981], ["O", 0.4597, 0.2579, 0.9594], ["O", 0.714, 0.4538, 0.5388], ["Al", 0.0937, 0.1098, 0.6531], ["O", 0.6456, 0.1224, 0.4547], ["O", 0.9967, 0.7784, 0.6353], ["Al", 0.0617, 0.2863, 0.7454], ["Al", 0.526, 0.6356, 0.7563], ["Al", 0.0881, 0.9647, 0.5465], ["O", 0.486, 0.6455, 0.5649], ["O", 0.5003, 0.4242, 0.6525], ["O", 0.6593, 0.2177, 0.9085], ["Al", 0.4718, 0.8739, 0.9353], ["Al", 0.7513, 0.4416, 0.7552], ["O", 0.0884, 0.5196, 0.8658], ["O", 0.0028, 0.8434, 0.9476], ["Al", 0.3815, 0.7208, 0.6906], ["O", 0.2917, 0.8032, 0.562], ["N", 0.1966, 0.9675, 0.7922], ["Al", 0.4559, 0.6306, 0.9142], ["O", 0.2739, 0.5591, 0.5286], ["O", 0.9346, 0.9836, 0.4897], ["O", 0.8677, 0.5457, 0.7505], ["O", 0.003, 0.3854, 0.706], ["Al", 0.0852, 0.7648, 0.6825], ["O", 0.6625, 0.4085, 0.8555], ["O", 0.8122, 0.0511, 0.9524], ["O", 0.5474, 0.9838, 0.5934], ["O", 0.4012, 0.7766, 0.8991], ["Al", 0.3206, 0.6219, 0.8274], ["O", 0.6294, 0.5821, 0.6308], ["Al", 0.712, 0.7327, 0.9479], ["Al", 0.7159, 0.5307, 0.8883], ["Al", 0.58, 0.0119, 0.8166], ["O", 0.0624, 0.1507, 0.7072], ["O", 0.3565, 0.6031, 0.6252], ["Al", 0.655, 0.4389, 0.658], ["N", 0.5672, 0.2201, 0.537], ["O", 0.2179, 0.4294, 0.6], ["O", 0.4302, 0.2658, 0.8849], ["O", 0.2272, 0.0117, 0.5266], ["O", 0.2111, 0.9331, 0.8858], ["N", 0.0471, 0.5409, 0.6488], ["Al", 0.7067, 0.2564, 0.8541], ["Al", 0.4249, 0.5353, 0.532], ["O", 0.4531, 0.7942, 0.6413], ["O", 0.7829, 0.3177, 0.786], ["O", 0.2235, 0.0337, 0.6421], ["N", 0.7293, 0.8398, 0.6467], ["Al", 0.3899, 0.737, 0.5951], ["O", 0.6437, 0.1399, 0.9907], ["Al", 0.9182, 0.8429, 0.5168], ["O", 0.5694, 0.5854, 0.8787], ["O", 0.9605, 0.9915, 0.893], ["Al", 0.7023, 0.1929, 0.5022], ["O", 0.5072, 0.0136, 0.9196], ["O", 0.4927, 0.9969, 0.6774], ["O", 0.7185, 0.4107, 0.7035], ["O", 0.1215, 0.1639, 0.8689], ["Al", 0.107, 0.8282, 0.8159], ["Al", 0.5706, 0.9062, 0.6376], ["O", 0.5791, 0.1691, 0.8303], ["Al", 0.3857, 0.3567, 0.6778], ["Al", 0.7552, 0.4661, 0.4858], ["Al", 0.1868, 0.1749, 0.5181], ["O", 0.0168, 0.3828, 0.7915], ["N", 0.3214, 0.1699, 0.8049], ["Al", 0.218, 0.5573, 0.645], ["N", 0.4789, 0.9721, 0.5059], ["O", 0.7939, 0.7759, 0.7509], ["O", 0.021, 0.6359, 0.805], ["O", 0.0453, 0.7765, 0.8661], ["O", 0.7134, 0.3261, 0.4698], ["O", 0.8049, 0.8324, 0.9838], ["Al", 0.3884, 0.3603, 0.9275], ["O", 0.8421, 0.5844, 0.8671], ["N", 0.8624, 0.2237, 0.8593], ["Al", 0.9784, 0.638, 0.8594], ["O", 0.1183, 0.3451, 0.5202], ["O", 0.9593, 0.0207, 0.6531], ["O", 0.6648, 0.5726, 0.4602], ["Al", 0.9403, 0.5467, 0.7], ["O", 0.2414, 0.5249, 0.7942], ["Al", 0.1848, 0.703, 0.5235], ["Al", 0.8265, 0.9115, 0.7784], ["Al", 0.9712, 0.0218, 0.7098], ["Al", 0.7448, 0.1931, 0.9525], ["Al", 0.8882, 0.0733, 0.5359], ["Al", 0.9683, 0.1461, 0.8887], ["Al", 0.9252, 0.692, 0.7648], ["Al", 0.4905, 0.5355, 0.6109], ["O", 0.8449, 0.6169, 0.5945], ["Al", 0.7209, 0.7591, 0.7037], ["O", 0.1201, 0.6329, 0.4687], ["O", 0.1136, 0.252, 0.6326], ["O", 0.3268, 0.5632, 0.8782], ["O", 0.4366, 0.9495, 0.8395], ["Al", 0.1732, 0.2042, 0.9207], ["O", 0.2263, 0.7003, 0.6737], ["Al", 0.3181, 0.2144, 0.7498]]}, "definitions": "The barrier for holes is the channel's valence edge less the insulator's, and that for electrons is the insulator's conduction edge less the channel's. By our own rule, the glass's valence edge passes over one filled level for every 20 anions, which in oxides usually puts it 0.2 to 0.7 eV under the highest, and with nitrogen can put it further. Its conduction edge passes over up to as many empty levels that are spread over fewer than ten atoms.", "run_times": ["r²SCAN and HSE06 on the channel's crystal in our DFT code (8 atoms): 46 s on 16 vCPUs (Intel Xeon).", "melt, quench and vibrations of the glass with PET-MAD, 6 runs (124 atoms): 1,336 to 3,092 s each on 4 vCPUs (AMD EPYC, Intel Xeon).", "r²SCAN relaxation of the glass in our DFT code, 6 runs (124 atoms): 96 to 401 s each on 16 vCPUs (AMD EPYC, Intel Xeon).", "levels of the glass in our DFT code, once with HSE06 and twice with dielectric-dependent PBE0, 6 runs (124 atoms): 102 to 258 s each on 16 vCPUs (AMD EPYC, Intel Xeon).", "melt and quench of the insulator on the channel with PET-MAD, 10 runs (260 atoms): 864 to 1,653 s each on 16 vCPUs (AMD EPYC, Intel Xeon).", "r²SCAN relaxation of the stack in our DFT code, 10 runs (260 atoms): 162 to 872 s each on 16 vCPUs (Intel Xeon)."]}